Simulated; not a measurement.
{"formula": "C8H9ClO2", "space_group": "Pnma", "property": "relaxed structure and formation energy", "method": {"name": "r²SCAN+rVV10", "program": "dft", "known_error": "On molecular and organic crystals with hydrogen in our tests, none with a Hubbard U, it put 14 formation energies 0.1 eV per atom below their measured enthalpies, and made volumes 5% too small, on average. Its competing phases and elements may have used any of our builds. Put on one zero, their energies agreed within 0.13 meV per atom in nine of ten, but about one magnetic run in fifty ended in another state."}, "notes": ["The hull is built from a list of measured and predicted phases of these elements, in the same method. Most of those were relaxed by a learned potential and then loosely by DFT, which in a few left the potential's cell as it was.", "The formation energy leaves out zero-point energy, which matters with so much hydrogen.", "The cohesive energy is relative to free atoms, and not to free molecules.", "An organic compound can lie far above the hull and still keep, since its bonds change only over high barriers.", "The groups are judged by their atoms' distances, and leave out bonds to metals.", "A label such as C1 counts that element's sites, in the structure's order.", "The formation energy is relative to graphite, H₂ molecules, O₂ molecules and Cl₂ molecules.", "Our list of phases has no other structure of this formula, so none was compared.", "In a crystal of molecules, the gap in r²SCAN+rVV10 was typically 35 to 45% narrower than by G₀W₀ in our tests."], "values": {"formation_energy_eV_per_atom": -0.23, "energy_above_hull_meV_per_atom": 241, "cohesive_energy_eV_per_atom": 4.71, "band_gap_eV": 3.81, "gap_is_direct": false, "least_direct_gap_eV": 3.96, "density_g_per_cm3": 1.53, "volume_Å3_per_atom": 9.39, "magnetic_order": "none", "covalent_groups_of_non_metals_per_formula_unit": {"C8H9ClO2": 1}, "dimensions_of_bonding": 0, "is_polar": false, "nearest_neighbours_Å": {"C–H": 1.08, "C–O": 1.35, "C–C": 1.38, "C–Cl": 1.75}, "neighbours": {"C1": "2 C at 1.38 Å (123° apart) and 1 Cl at 1.75 Å", "C2 and C3": "1 H at 1.08 Å and 2 C at 1.38 to 1.40 Å (C–C–C 118°)", "C4": "1 O at 1.35 Å and 2 C at 1.40 Å", "C5": "3 H at 1.09 Å and 1 O at 1.42 Å", "H1, H2, H3, H4 and H5": "1 C at 1.08 to 1.09 Å", "O": "2 C at 1.35 and 1.42 Å (118° apart)", "Cl": "1 C at 1.75 Å"}, "lowest_mixture_of_other_formulas": [{"formula": "C", "share_of_atoms": 0.35}, {"formula": "(H3O)Cl·2H2O", "space_group": "Cc", "share_of_atoms": 0.275, "formation_energy_eV_per_atom": -1.036, "structure_is_from": "the Materials Project"}, {"formula": "CH4", "space_group": "I-43m", "share_of_atoms": 0.25, "formation_energy_eV_per_atom": -0.258, "structure_is_from": "the Materials Project"}, {"formula": "(H3O)Cl", "space_group": "R3m", "share_of_atoms": 0.125, "formation_energy_eV_per_atom": -0.969, "structure_is_from": "the Materials Project"}], "energy_above_that_mixture_meV_per_atom": 241}, "structure": {"cell": {"a": 11.882, "b": 13.297, "c": 4.756}, "sites": [["C", "4c", 0.0804, 0.25, 0.1119], ["C", "4c", 0.4158, 0.25, 0.8026], ["C", "8d", 0.0411, 0.1587, 0.0134], ["C", "8d", 0.0416, 0.6599, 0.1953], ["C", "8d", 0.1614, 0.5618, 0.4907], ["H", "4c", 0.3533, 0.25, 0.9677], ["H", "8d", 0.0702, 0.0874, 0.0948], ["H", "8d", 0.1321, 0.5938, 0.689], ["H", "8d", 0.1781, 0.0182, 0.5177], ["H", "8d", 0.238, 0.6004, 0.4227], ["O", "8d", 0.0763, 0.5678, 0.2805], ["Cl", "4c", 0.1841, 0.25, 0.3722]], "relaxed_in": "r²SCAN+rVV10", "before_relaxation": {"source": "a measured one from the Crystallography Open Database", "space_group": "Pnma", "cell": {"a": 12.072, "b": 13.379, "c": 4.899}, "sites": [["C", "4c", 0.0725, 0.25, 0.11], ["C", "4c", 0.41, 0.25, 0.7912], ["C", "8d", 0.0337, 0.1591, 0.0148], ["C", "8d", 0.0481, 0.6607, 0.1869], ["C", "8d", 0.1641, 0.5624, 0.4795], ["H", "4c", 0.3575, 0.25, 0.926], ["H", "8d", 0.0598, 0.0965, 0.081], ["H", "8d", 0.136, 0.5902, 0.649], ["H", "8d", 0.1786, 0.0065, 0.502], ["H", "8d", 0.2323, 0.594, 0.424], ["O", "8d", 0.0825, 0.5682, 0.2692], ["Cl", "4c", 0.175, 0.25, 0.3626]]}}, "measured": ["Measured at 100 K: a = 12.072 Å, b = 13.379 Å and c = 4.899 Å (Personal communication to COD, 2020; COD 3500104). The relaxed volume is 5.0% smaller. In the measured cell, the relaxed fractional coordinates put every atom but H within 0.12 Å of its measured place, and every H within 0.21 Å. A measured place of H is often rough, above all where it was found with X-rays, which hardly see H and put it too near the atom that it is bonded to."], "notes_on_the_results": {"notes": ["DFT reaches this structure both by itself and after a learned potential has taken the relaxation's first steps. No distortion of lower symmetry was looked for, except any that an order of spins or orbitals brings, so the crystal may be unstable against one.", "Its volume ends 5% smaller than in the measured structure from which it began. The calculation leaves out thermal and zero-point expansion.", "The strongest bonds, judged by their lengths, form separate C₈H₉O₂Cl groups, and the shortest contact between those is H–O at 2.25 Å. Between atoms other than H it is C–O at 3.30 Å.", "No moments survive from a start with parallel spins.", "The band gap is indirect, from Γ to the zone-boundary point k = (0, 0.5, 0.5). The least direct gap lies at Γ. Here k is in the reciprocal axes of the conventional cell."]}, "run_times": {"relaxation_and_ground_state": ["The learned potential PET-MAD, first guess at the structure, which DFT may not use (80 atoms): 31 s on 4 vCPUs (AMD EPYC).", "r²SCAN+rVV10 single point, 2 runs (80 atoms, 12 k-points, spin-polarised): 21 to 23 s each on 16 vCPUs (Intel Xeon).", "r²SCAN+rVV10 relaxation, 4 runs (80 atoms): from 26 s (12 k-points, 7 steps) to 60 s (12 k-points, 16 steps) on 16 vCPUs (Intel Xeon), summing to 2.6 min.", "r²SCAN+rVV10 single point with band energies, 2 runs (80 atoms, 12 k-points): 22 s (bands at 15 k-points) and 48 s (bands at 46 k-points) on 16 vCPUs (Intel Xeon).", "Together these used 74 vCPU-minutes."]}}